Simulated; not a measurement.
{"material": "amorphous Al₀.₆Ta₀.₄O₁.₉ on 4H-SiC", "family": "amorphous insulators on GaN and silicon carbide", "design": {"channel": "4H-SiC", "host": "Al", "guest": "Ta", "share": 0.4, "nitrogen": 0}, "what": "one cell of amorphous Al₀.₆Ta₀.₄O₁.₉", "formula": "Al23Ta15O72", "method": "Quenched from the melt with the learned potential PET-MAD, which also gave the vibrations, and relaxed with its cell in r²SCAN (our DFT code). The gap with vibrations is from one snapshot, so its difference from the gap at rest is noisy. A gap is at Γ. It passes over one filled level for every 20 anions, and up to as many empty ones that are spread over fewer than ten atoms. The optical permittivity is from r²SCAN in VASP.", "check_against_measurements": {"summary": "Barriers for holes were compared with 18 photoemission values from three groups, mostly of simple oxides on GaN. A change of insulator within one group's values was 0.63 eV off, against 1.03 eV for predicting no change, but among the metal oxides alone it was hardly better than predicting no change. Barriers for electrons failed the same check (1.6 eV off, no better than no change), and oxynitrides, the interface's own dipole and the other properties are unchecked.", "properties": {"barrier for holes": {"bar": "missed, with an error in a change of 0.63 eV, where 0.5 was allowed and predicting no change gives 1.03", "least_change_taken_as_resolved": "0.65 eV"}}, "failed": {"barrier for electrons": "an error in a change of 1.63 eV, against a bar of 0.50 and 1.60 for predicting no change"}}, "known_limit": "Against 12 measured cases on GaN and SiC, ten of this method's conduction edges were within about 0.8 eV, as often high as low. MgO's was about 3 eV too low, and that of an oxide of Al and Ti 1.5 eV too high. So a change in the barrier for electrons between insulators was no better than predicting none.", "caveats": ["By our own rule, a cell is partly crystallised if its cations' strongest Bragg peak is over half a perfect crystal's. Glassy ones have 0.15 to 0.4 of it, and some lie between.", "The hybrid's gaps of these glasses can miss those of real films by about 2 eV either way. Silica's is 9.9 eV against a measured 8.9 (Afanas'ev and Stesmans, 2000), and MgO's barriers on GaN are 2.3 eV for holes and 0.1 for electrons, against a measured 1.2 and 2.8 (Supardan and colleagues, 2019)."], "quench_ps": 13.8, "partly_crystallised": false, "density_g_cm3": 4.733, "optical_permittivity_zz": 3.047, "gap_ev": {"r2scan": 4.244, "hse06": 5.375, "dielectric_dependent_pbe0": 6.905, "dielectric_dependent_pbe0_with_vibrations": 6.418}, "cations": {"Al": {"anions_around": 4.217, "median_bond_angstrom": 1.776}, "Ta": {"anions_around": 5.4, "median_bond_angstrom": 1.926}}, "largest_force_left_ev_angstrom": 0.057, "structure_from_learned_potential": {"lattice_angstrom": [[11.679, 0.0, 0.0], [0.0, 11.679, 0.0], [0.0, 0.0, 11.679]], "sites_fractional": [["O", 0.7908, 0.6539, 0.2703], ["Ta", 0.3367, 0.8904, 0.3733], ["O", 0.3651, 0.0536, 0.375], ["O", 0.0009, 0.6571, 0.1825], ["O", 0.2463, 0.5941, 0.1621], ["Ta", 0.2924, 0.9425, 0.703], ["Ta", 0.2851, 0.2122, 0.178], ["Ta", 0.163, 0.2428, 0.8957], ["Al", 0.0117, 0.7962, 0.0934], ["O", 0.7625, 0.7909, 0.8633], ["Al", 0.0555, 0.9676, 0.8716], ["O", 0.7415, 0.6396, 0.7], ["O", 0.9332, 0.1921, 0.6577], ["O", 0.7226, 0.516, 0.0767], ["O", 0.3683, 0.7439, 0.0026], ["O", 0.4272, 0.3484, 0.809], ["Al", 0.5094, 0.4702, 0.8384], ["O", 0.7706, 0.2727, 0.9957], ["O", 0.3823, 0.1834, 0.5763], ["O", 0.1107, 0.6288, 0.8516], ["Al", 0.5015, 0.2528, 0.5073], ["Al", 0.0209, 0.5036, 0.8694], ["Al", 0.89, 0.307, 0.5757], ["O", 0.3461, 0.9345, 0.55], ["O", 0.1829, 0.0478, 0.6373], ["O", 0.4244, 0.1443, 0.1653], ["O", 0.1747, 0.1066, 0.2057], ["Al", 0.3502, 0.4271, 0.384], ["O", 0.0941, 0.6053, 0.3617], ["O", 0.7401, 0.2021, 0.245], ["O", 0.7504, 0.1712, 0.7803], ["Al", 0.4862, 0.5286, 0.5599], ["O", 0.3135, 0.8398, 0.2249], ["O", 0.7116, 0.8071, 0.5312], ["O", 0.0788, 0.1117, 0.9142], ["Ta", 0.8181, 0.124, 0.3632], ["O", 0.6211, 0.7315, 0.0684], ["Al", 0.9994, 0.5377, 0.5749], ["O", 0.0889, 0.3921, 0.2661], ["O", 0.2235, 0.4419, 0.4626], ["Al", 0.488, 0.6426, 0.3349], ["O", 0.1639, 0.2186, 0.4424], ["O", 0.359, 0.6097, 0.5828], ["O", 0.083, 0.3645, 0.8415], ["Ta", 0.2489, 0.0958, 0.4934], ["Al", 0.5774, 0.7587, 0.4993], ["Al", 0.7444, 0.6715, 0.125], ["Al", 0.6882, 0.3014, 0.7322], ["O", 0.7874, 0.3884, 0.6593], ["O", 0.854, 0.0197, 0.5283], ["O", 0.9652, 0.0971, 0.3163], ["Ta", 0.2242, 0.6207, 0.4761], ["O", 0.512, 0.5373, 0.9746], ["Al", 0.1088, 0.3575, 0.4131], ["Ta", 0.9289, 0.675, 0.3477], ["O", 0.049, 0.8878, 0.2018], ["O", 0.568, 0.6112, 0.4625], ["O", 0.12, 0.6228, 0.5922], ["O", 0.5207, 0.5387, 0.7044], ["O", 0.6168, 0.1095, 0.0859], ["O", 0.1838, 0.8967, 0.8332], ["O", 0.0587, 0.4893, 0.0287], ["O", 0.1717, 0.9793, 0.3992], ["Ta", 0.2352, 0.7187, 0.877], ["Al", 0.8013, 0.8965, 0.4562], ["O", 0.8643, 0.4904, 0.8888], ["O", 0.6559, 0.4049, 0.8444], ["O", 0.7819, 0.0103, 0.9563], ["O", 0.5424, 0.7352, 0.8315], ["O", 0.156, 0.7585, 0.0311], ["Ta", 0.5794, 0.2096, 0.2124], ["O", 0.9187, 0.822, 0.4014], ["Al", 0.5739, 0.4959, 0.108], ["Ta", 0.6764, 0.7839, 0.731], ["O", 0.3437, 0.606, 0.8335], ["O", 0.5707, 0.2548, 0.6455], ["Ta", 0.4376, 0.2001, 0.7531], ["O", 0.4609, 0.3981, 0.4852], ["O", 0.8978, 0.5948, 0.481], ["O", 0.2417, 0.2768, 0.0346], ["O", 0.559, 0.3496, 0.1454], ["Ta", 0.6945, 0.1403, 0.9493], ["O", 0.4063, 0.0291, 0.7659], ["O", 0.9593, 0.9741, 0.7571], ["Al", 0.7597, 0.4202, 0.966], ["O", 0.4826, 0.7954, 0.3821], ["Ta", 0.1022, 0.5289, 0.1748], ["O", 0.5501, 0.1659, 0.8641], ["O", 0.9629, 0.5235, 0.7158], ["O", 0.0018, 0.3923, 0.5163], ["O", 0.7348, 0.9865, 0.3545], ["O", 0.5475, 0.2113, 0.3725], ["Al", 0.8163, 0.5181, 0.7426], ["Al", 0.0807, 0.0067, 0.2766], ["Ta", 0.8472, 0.0563, 0.6876], ["Al", 0.4306, 0.6765, 0.7201], ["O", 0.3576, 0.5744, 0.3609], ["Al", 0.8305, 0.8678, 0.9674], ["O", 0.9812, 0.8852, 0.9677], ["O", 0.8513, 0.7711, 0.0809], ["O", 0.2452, 0.7742, 0.4398], ["O", 0.2716, 0.2012, 0.7915], ["O", 0.5243, 0.7706, 0.6355], ["O", 0.8064, 0.2439, 0.4695], ["Al", 0.5132, 0.697, 0.9755], ["O", 0.3147, 0.7817, 0.7316], ["O", 0.534, 0.5806, 0.2162], ["Al", 0.2753, 0.7384, 0.1216], ["O", 0.3267, 0.3263, 0.2804], ["O", 0.72, 0.9456, 0.7076]]}, "structure_after_r2scan": {"lattice_angstrom": [[11.741, -0.007, -0.223], [-0.007, 11.453, -0.034], [-0.223, -0.034, 11.71]], "sites_fractional": [["O", 0.8002, 0.6827, 0.2673], ["Ta", 0.3339, 0.8929, 0.3711], ["O", 0.3412, 0.0659, 0.3634], ["O", 0.996, 0.6403, 0.1672], ["O", 0.2472, 0.5822, 0.1565], ["Ta", 0.2954, 0.9413, 0.7009], ["Ta", 0.2821, 0.1755, 0.1969], ["Ta", 0.1698, 0.2406, 0.907], ["Al", 0.0148, 0.7837, 0.0883], ["O", 0.7695, 0.7958, 0.8593], ["Al", 0.0606, 0.9639, 0.8706], ["O", 0.7401, 0.6446, 0.696], ["O", 0.9319, 0.1984, 0.6649], ["O", 0.7241, 0.524, 0.0797], ["O", 0.3697, 0.7407, 0.0025], ["O", 0.4259, 0.3549, 0.7998], ["Al", 0.5057, 0.4795, 0.8366], ["O", 0.7732, 0.2829, 0.003], ["O", 0.3752, 0.1846, 0.575], ["O", 0.1208, 0.62, 0.8505], ["Al", 0.4979, 0.2453, 0.5066], ["Al", 0.0252, 0.4968, 0.8658], ["Al", 0.8894, 0.3138, 0.5793], ["O", 0.3451, 0.9449, 0.5468], ["O", 0.181, 0.0482, 0.6422], ["O", 0.4263, 0.1263, 0.1668], ["O", 0.1631, 0.0692, 0.2003], ["Al", 0.3439, 0.418, 0.3823], ["O", 0.1059, 0.616, 0.349], ["O", 0.7355, 0.203, 0.2465], ["O", 0.7535, 0.1792, 0.7856], ["Al", 0.489, 0.5258, 0.5567], ["O", 0.3088, 0.8348, 0.2246], ["O", 0.7095, 0.8108, 0.5363], ["O", 0.0821, 0.11, 0.912], ["Ta", 0.8149, 0.1226, 0.3644], ["O", 0.6266, 0.7487, 0.0642], ["Al", 0.9977, 0.5499, 0.5725], ["O", 0.077, 0.3899, 0.2693], ["O", 0.2206, 0.4387, 0.4598], ["Al", 0.4838, 0.6422, 0.3328], ["O", 0.1435, 0.2159, 0.4469], ["O", 0.3631, 0.6073, 0.5784], ["O", 0.0924, 0.3599, 0.8355], ["Ta", 0.2353, 0.0962, 0.4971], ["Al", 0.5759, 0.7619, 0.499], ["Al", 0.747, 0.6832, 0.1229], ["Al", 0.6853, 0.3072, 0.7333], ["O", 0.7839, 0.3925, 0.6595], ["O", 0.8437, 0.0279, 0.5344], ["O", 0.9558, 0.084, 0.3123], ["Ta", 0.2255, 0.6177, 0.4726], ["O", 0.5168, 0.5419, 0.976], ["Al", 0.0973, 0.3593, 0.4156], ["Ta", 0.9454, 0.7023, 0.3348], ["O", 0.0343, 0.8482, 0.2261], ["O", 0.5664, 0.6117, 0.4607], ["O", 0.1253, 0.6255, 0.5873], ["O", 0.5261, 0.5411, 0.7008], ["O", 0.6165, 0.1155, 0.0814], ["O", 0.1881, 0.8921, 0.8323], ["O", 0.0621, 0.472, 0.0228], ["O", 0.1621, 0.972, 0.4066], ["Ta", 0.2425, 0.7157, 0.8739], ["Al", 0.7988, 0.898, 0.4616], ["O", 0.8678, 0.4938, 0.8865], ["O", 0.655, 0.4113, 0.8455], ["O", 0.7908, 0.0186, 0.9616], ["O", 0.5434, 0.7407, 0.8301], ["O", 0.1583, 0.7548, 0.0294], ["Ta", 0.5744, 0.2065, 0.2137], ["O", 0.9255, 0.8411, 0.4151], ["Al", 0.5765, 0.4996, 0.1119], ["Ta", 0.6752, 0.7905, 0.7305], ["O", 0.3545, 0.6027, 0.8282], ["O", 0.57, 0.2517, 0.6448], ["Ta", 0.4379, 0.2016, 0.7533], ["O", 0.4591, 0.3932, 0.4826], ["O", 0.9153, 0.6134, 0.4635], ["O", 0.2373, 0.2549, 0.0579], ["O", 0.5535, 0.354, 0.1562], ["Ta", 0.699, 0.148, 0.9525], ["O", 0.4147, 0.0231, 0.7631], ["O", 0.9565, 0.9694, 0.7598], ["Al", 0.7618, 0.4308, 0.9658], ["O", 0.4802, 0.7998, 0.3811], ["Ta", 0.1021, 0.5179, 0.1698], ["O", 0.5539, 0.1734, 0.8634], ["O", 0.9621, 0.5315, 0.7125], ["O", 0.9986, 0.4002, 0.5199], ["O", 0.7282, 0.9843, 0.356], ["O", 0.5475, 0.2006, 0.3752], ["Al", 0.8175, 0.5246, 0.7412], ["Al", 0.067, 0.9859, 0.2836], ["Ta", 0.8461, 0.0622, 0.6941], ["Al", 0.4334, 0.6777, 0.7141], ["O", 0.3577, 0.567, 0.3566], ["Al", 0.8386, 0.8744, 0.9646], ["O", 0.9901, 0.8905, 0.9747], ["O", 0.8575, 0.7699, 0.0704], ["O", 0.2537, 0.7748, 0.4404], ["O", 0.2837, 0.1915, 0.8151], ["O", 0.5212, 0.7766, 0.632], ["O", 0.814, 0.2502, 0.4654], ["Al", 0.5176, 0.7039, 0.9745], ["O", 0.313, 0.7774, 0.7261], ["O", 0.5347, 0.5972, 0.2099], ["Al", 0.278, 0.7281, 0.1197], ["O", 0.3151, 0.3042, 0.2907], ["O", 0.7142, 0.9554, 0.7108]]}, "run_times": ["r²SCAN and HSE06 on the channel's crystal in our DFT code (8 atoms): 8 s on 16 vCPUs (Intel Xeon).", "melt, quench and vibrations of the glass with PET-MAD, 6 runs (110 atoms): 2,132 to 2,252 s each on 4 vCPUs (AMD EPYC).", "r²SCAN relaxation of the glass in our DFT code, 6 runs (110 atoms): 205 to 323 s each on 16 vCPUs (AMD EPYC, Intel Xeon).", "levels of the glass in our DFT code, once with HSE06 and twice with dielectric-dependent PBE0, 6 runs (110 atoms): 183 to 778 s each on 16 vCPUs (AMD EPYC, Intel Xeon).", "melt and quench of the insulator on the channel with PET-MAD, 10 runs (284 atoms): 673 to 5,491 s each on 16 vCPUs (AMD EPYC, Intel Xeon).", "r²SCAN relaxation of the stack in our DFT code, 10 runs (380 atoms): 177 to 389 s each on 16 vCPUs (AMD EPYC, Intel Xeon)."]}